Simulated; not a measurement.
{"material": "amorphous B₀.₉Si₀.₁O₀.₃₄N₀.₈ on 4H-SiC", "family": "amorphous insulators on GaN and silicon carbide", "design": {"channel": "4H-SiC", "host": "B", "guest": "Si", "share": 0.1, "nitrogen": 0.7}, "what": "one periodic stack of amorphous B₀.₉Si₀.₁O₀.₃₄N₀.₈ and 4H-SiC(0001), with two interfaces", "formula": "B61C120H24N61O26Si127", "method": "Quenched from the melt with the learned potential PET-MAD, and partly relaxed in r²SCAN with the channel's inner planes held. The barriers use this stack's line-up, HSE06 edges for the channel, and dielectric-dependent PBE0 edges for the vibrating glass. The channel is two mirrored halves, whose backs are capped with hydrogen and face each other across a gap.", "check_against_measurements": {"summary": "Barriers for holes were compared with 18 photoemission values from three groups, mostly of simple oxides on GaN. A change of insulator within one group's values was 0.63 eV off, against 1.03 eV for predicting no change, but among the metal oxides alone it was hardly better than predicting no change. Barriers for electrons failed the same check (1.6 eV off, no better than no change), and oxynitrides, the interface's own dipole and the other properties are unchecked.", "properties": {"barrier for holes": {"bar": "missed, with an error in a change of 0.63 eV, where 0.5 was allowed and predicting no change gives 1.03", "least_change_taken_as_resolved": "0.65 eV"}}, "failed": {"barrier for electrons": "an error in a change of 1.63 eV, against a bar of 0.50 and 1.60 for predicting no change"}}, "known_limit": "Against 12 measured cases on GaN and SiC, ten of this method's conduction edges were within about 0.8 eV, as often high as low. MgO's was about 3 eV too low, and that of an oxide of Al and Ti 1.5 eV too high. So a change in the barrier for electrons between insulators was no better than predicting none.", "caveats": ["By our own rule, a cell is partly crystallised if its cations' strongest Bragg peak is over half a perfect crystal's. Glassy ones have 0.15 to 0.4 of it, and some lie between.", "The hybrid's gaps of these glasses can miss those of real films by about 2 eV either way. Silica's is 9.9 eV against a measured 8.9 (Afanas'ev and Stesmans, 2000), and MgO's barriers on GaN are 2.3 eV for holes and 0.1 for electrons, against a measured 1.2 and 2.8 (Supardan and colleagues, 2019)."], "quench_ps": 13.8, "partly_crystallised": false, "strongest_bragg_peak_of_the_cations": 0.132, "barriers_ev": {"electrons": null, "holes": null}, "r2scan_gap_at_one_k_point_ev": 0.242, "largest_force_left_ev_angstrom": 0.123, "structure_from_learned_potential": {"lattice_angstrom": [[9.228, 5.328, 0.0], [-9.228, 5.328, 0.0], [0.0, 0.0, 47.399]], "sites_fractional": [["Si", 0.9987, 0.4984, 0.5708], ["Si", 0.1641, 0.8357, 0.5774], ["Si", 0.9993, 0.997, 0.5769], ["Si", 0.1581, 0.3202, 0.5807], ["Si", 0.3359, 0.6767, 0.5767], ["Si", 0.335, 0.1631, 0.5776], ["Si", 0.503, 0.4964, 0.5786], ["Si", 0.6638, 0.8307, 0.5812], ["Si", 0.5044, 0.0118, 0.5795], ["Si", 0.6726, 0.3322, 0.5771], ["Si", 0.836, 0.6592, 0.5775], ["Si", 0.8224, 0.1621, 0.5789], ["C", 0.1652, 0.6675, 0.5642], ["C", 0.3329, 0.9972, 0.5646], ["C", 0.1679, 0.1651, 0.565], ["C", 0.33, 0.4977, 0.5684], ["C", 0.5043, 0.8399, 0.5656], ["C", 0.5017, 0.3316, 0.5654], ["C", 0.6677, 0.6654, 0.5663], ["C", 0.8304, 0.9979, 0.5665], ["C", 0.6665, 0.1672, 0.563], ["C", 0.8327, 0.4974, 0.5621], ["C", 0.9965, 0.8304, 0.5642], ["C", 0.9973, 0.3288, 0.5662], ["Si", 0.1667, 0.6675, 0.524], ["Si", 0.3336, 0.9995, 0.525], ["Si", 0.1674, 0.1668, 0.525], ["Si", 0.3327, 0.499, 0.526], ["Si", 0.502, 0.8356, 0.5255], ["Si", 0.5003, 0.3329, 0.5252], ["Si", 0.667, 0.6671, 0.5257], ["Si", 0.8314, 0.9988, 0.5258], ["Si", 0.666, 0.166, 0.5244], ["Si", 0.8326, 0.4994, 0.5232], ["Si", 0.9991, 0.8331, 0.5247], ["Si", 0.9992, 0.3317, 0.5248], ["C", 0.1667, 0.5, 0.5119], ["C", 0.3333, 0.8333, 0.5119], ["C", 0.1667, 1.0, 0.5119], ["C", 0.3333, 0.3333, 0.5119], ["C", 0.5, 0.6667, 0.5119], ["C", 0.5, 0.1667, 0.5119], ["C", 0.6667, 0.5, 0.5119], ["C", 0.8333, 0.8333, 0.5119], ["C", 0.6667, 1.0, 0.5119], ["C", 0.8333, 0.3333, 0.5119], ["C", 0.0, 0.6667, 0.5119], ["C", 0.0, 0.1667, 0.5119], ["Si", 0.1667, 0.5, 0.4719], ["Si", 0.3333, 0.8333, 0.4719], ["Si", 0.1667, 1.0, 0.4719], ["Si", 0.3333, 0.3333, 0.4719], ["Si", 0.5, 0.6667, 0.4719], ["Si", 0.5, 0.1667, 0.4719], ["Si", 0.6667, 0.5, 0.4719], ["Si", 0.8333, 0.8333, 0.4719], ["Si", 0.6667, 1.0, 0.4719], ["Si", 0.8333, 0.3333, 0.4719], ["Si", 0.0, 0.6667, 0.4719], ["Si", 0.0, 0.1667, 0.4719], ["C", 0.1667, 0.6667, 0.4586], ["C", 0.3333, 0.0, 0.4586], ["C", 0.1667, 0.1667, 0.4586], ["C", 0.3333, 0.5, 0.4586], ["C", 0.5, 0.8333, 0.4586], ["C", 0.5, 0.3333, 0.4586], ["C", 0.6667, 0.6667, 0.4586], ["C", 0.8333, 0.0, 0.4586], ["C", 0.6667, 0.1667, 0.4586], ["C", 0.8333, 0.5, 0.4586], ["C", 0.0, 0.8333, 0.4586], ["C", 0.0, 0.3333, 0.4586], ["Si", 0.1667, 0.6667, 0.4188], ["Si", 0.3333, 0.0, 0.4188], ["Si", 0.1667, 0.1667, 0.4188], ["Si", 0.3333, 0.5, 0.4188], ["Si", 0.5, 0.8333, 0.4188], ["Si", 0.5, 0.3333, 0.4188], ["Si", 0.6667, 0.6667, 0.4188], ["Si", 0.8333, 0.0, 0.4188], ["Si", 0.6667, 0.1667, 0.4188], ["Si", 0.8333, 0.5, 0.4188], ["Si", 0.0, 0.8333, 0.4188], ["Si", 0.0, 0.3333, 0.4188], ["C", 1.0, 0.5, 0.4056], ["C", 0.1667, 0.8333, 0.4056], ["C", 0.0, 0.0, 0.4056], ["C", 0.1667, 0.3333, 0.4056], ["C", 0.3333, 0.6667, 0.4056], ["C", 0.3333, 0.1667, 0.4056], ["C", 0.5, 0.5, 0.4056], ["C", 0.6667, 0.8333, 0.4056], ["C", 0.5, 1.0, 0.4056], ["C", 0.6667, 0.3333, 0.4056], ["C", 0.8333, 0.6667, 0.4056], ["C", 0.8333, 0.1667, 0.4056], ["Si", 1.0, 0.5, 0.3657], ["Si", 0.1667, 0.8333, 0.3657], ["Si", 0.0, 0.0, 0.3657], ["Si", 0.1667, 0.3333, 0.3657], ["Si", 0.3333, 0.6667, 0.3657], ["Si", 0.3333, 0.1667, 0.3657], ["Si", 0.5, 0.5, 0.3657], ["Si", 0.6667, 0.8333, 0.3657], ["Si", 0.5, 1.0, 0.3657], ["Si", 0.6667, 0.3333, 0.3657], ["Si", 0.8333, 0.6667, 0.3657], ["Si", 0.8333, 0.1667, 0.3657], ["C", 0.1667, 0.6667, 0.3524], ["C", 0.3333, 0.0, 0.3524], ["C", 0.1667, 0.1667, 0.3524], ["C", 0.3333, 0.5, 0.3524], ["C", 0.5, 0.8333, 0.3524], ["C", 0.5, 0.3333, 0.3524], ["C", 0.6667, 0.6667, 0.3524], ["C", 0.8333, 0.0, 0.3524], ["C", 0.6667, 0.1667, 0.3524], ["C", 0.8333, 0.5, 0.3524], ["C", 0.0, 0.8333, 0.3524], ["C", 0.0, 0.3333, 0.3524], ["H", 0.1667, 0.6667, 0.3298], ["H", 0.3333, 0.0, 0.3298], ["H", 0.1667, 0.1667, 0.3298], ["H", 0.3333, 0.5, 0.3298], ["H", 0.5, 0.8333, 0.3298], ["H", 0.5, 0.3333, 0.3298], ["H", 0.6667, 0.6667, 0.3298], ["H", 0.8333, 0.0, 0.3298], ["H", 0.6667, 0.1667, 0.3298], ["H", 0.8333, 0.5, 0.3298], ["H", 0.0, 0.8333, 0.3298], ["H", 0.0, 0.3333, 0.3298], ["Si", 0.0011, 0.5019, 0.0066], ["Si", 0.1622, 0.8385, 0.0004], ["Si", 0.9993, 0.0072, 0.0013], ["Si", 0.181, 0.3395, 0.0], ["Si", 0.3285, 0.6677, 0.999], ["Si", 0.3373, 0.1679, 0.0001], ["Si", 0.502, 0.5103, 0.9999], ["Si", 0.6595, 0.8316, 0.9994], ["Si", 0.5016, 0.9965, 0.9995], ["Si", 0.6785, 0.3404, 0.9976], ["Si", 0.8411, 0.667, 0.0023], ["Si", 0.8326, 0.1671, 0.9993], ["C", 0.1645, 0.6715, 0.0131], ["C", 0.3355, 0.9997, 0.0126], ["C", 0.1709, 0.1703, 0.0142], ["C", 0.3359, 0.5061, 0.0144], ["C", 0.4963, 0.8315, 0.0139], ["C", 0.5063, 0.3391, 0.0101], ["C", 0.6719, 0.6706, 0.0124], ["C", 0.8292, 0.0007, 0.0123], ["C", 0.6669, 0.1696, 0.0119], ["C", 0.8335, 0.4985, 0.0154], ["C", 0.9991, 0.8384, 0.0149], ["C", 0.0055, 0.3347, 0.0115], ["Si", 0.1668, 0.6684, 0.0538], ["Si", 0.3337, 0.9997, 0.0529], ["Si", 0.1679, 0.1674, 0.0535], ["Si", 0.3342, 0.5013, 0.0535], ["Si", 0.4992, 0.8327, 0.0532], ["Si", 0.5012, 0.3341, 0.0521], ["Si", 0.6673, 0.6679, 0.0529], ["Si", 0.8319, 0.9996, 0.0529], ["Si", 0.666, 0.1671, 0.0526], ["Si", 0.8326, 0.4992, 0.0547], ["Si", 0.9999, 0.8347, 0.0539], ["Si", 0.0011, 0.333, 0.0534], ["C", 0.1667, 0.5, 0.0663], ["C", 0.3333, 0.8333, 0.0663], ["C", 0.1667, 1.0, 0.0663], ["C", 0.3333, 0.3333, 0.0663], ["C", 0.5, 0.6667, 0.0663], ["C", 0.5, 0.1667, 0.0663], ["C", 0.6667, 0.5, 0.0663], ["C", 0.8333, 0.8333, 0.0663], ["C", 0.6667, 1.0, 0.0663], ["C", 0.8333, 0.3333, 0.0663], ["C", 0.0, 0.6667, 0.0663], ["C", 0.0, 0.1667, 0.0663], ["Si", 0.1667, 0.5, 0.1062], ["Si", 0.3333, 0.8333, 0.1062], ["Si", 0.1667, 1.0, 0.1062], ["Si", 0.3333, 0.3333, 0.1062], ["Si", 0.5, 0.6667, 0.1062], ["Si", 0.5, 0.1667, 0.1062], ["Si", 0.6667, 0.5, 0.1062], ["Si", 0.8333, 0.8333, 0.1062], ["Si", 0.6667, 1.0, 0.1062], ["Si", 0.8333, 0.3333, 0.1062], ["Si", 0.0, 0.6667, 0.1062], ["Si", 0.0, 0.1667, 0.1062], ["C", 0.1667, 0.6667, 0.1195], ["C", 0.3333, 0.0, 0.1195], ["C", 0.1667, 0.1667, 0.1195], ["C", 0.3333, 0.5, 0.1195], ["C", 0.5, 0.8333, 0.1195], ["C", 0.5, 0.3333, 0.1195], ["C", 0.6667, 0.6667, 0.1195], ["C", 0.8333, 0.0, 0.1195], ["C", 0.6667, 0.1667, 0.1195], ["C", 0.8333, 0.5, 0.1195], ["C", 0.0, 0.8333, 0.1195], ["C", 0.0, 0.3333, 0.1195], ["Si", 0.1667, 0.6667, 0.1594], ["Si", 0.3333, 0.0, 0.1594], ["Si", 0.1667, 0.1667, 0.1594], ["Si", 0.3333, 0.5, 0.1594], ["Si", 0.5, 0.8333, 0.1594], ["Si", 0.5, 0.3333, 0.1594], ["Si", 0.6667, 0.6667, 0.1594], ["Si", 0.8333, 0.0, 0.1594], ["Si", 0.6667, 0.1667, 0.1594], ["Si", 0.8333, 0.5, 0.1594], ["Si", 0.0, 0.8333, 0.1594], ["Si", 0.0, 0.3333, 0.1594], ["C", 1.0, 0.5, 0.1725], ["C", 0.1667, 0.8333, 0.1725], ["C", 0.0, 0.0, 0.1725], ["C", 0.1667, 0.3333, 0.1725], ["C", 0.3333, 0.6667, 0.1725], ["C", 0.3333, 0.1667, 0.1725], ["C", 0.5, 0.5, 0.1725], ["C", 0.6667, 0.8333, 0.1725], ["C", 0.5, 1.0, 0.1725], ["C", 0.6667, 0.3333, 0.1725], ["C", 0.8333, 0.6667, 0.1725], ["C", 0.8333, 0.1667, 0.1725], ["Si", 1.0, 0.5, 0.2125], ["Si", 0.1667, 0.8333, 0.2125], ["Si", 0.0, 0.0, 0.2125], ["Si", 0.1667, 0.3333, 0.2125], ["Si", 0.3333, 0.6667, 0.2125], ["Si", 0.3333, 0.1667, 0.2125], ["Si", 0.5, 0.5, 0.2125], ["Si", 0.6667, 0.8333, 0.2125], ["Si", 0.5, 1.0, 0.2125], ["Si", 0.6667, 0.3333, 0.2125], ["Si", 0.8333, 0.6667, 0.2125], ["Si", 0.8333, 0.1667, 0.2125], ["C", 0.1667, 0.6667, 0.2258], ["C", 0.3333, 0.0, 0.2258], ["C", 0.1667, 0.1667, 0.2258], ["C", 0.3333, 0.5, 0.2258], ["C", 0.5, 0.8333, 0.2258], ["C", 0.5, 0.3333, 0.2258], ["C", 0.6667, 0.6667, 0.2258], ["C", 0.8333, 0.0, 0.2258], ["C", 0.6667, 0.1667, 0.2258], ["C", 0.8333, 0.5, 0.2258], ["C", 0.0, 0.8333, 0.2258], ["C", 0.0, 0.3333, 0.2258], ["H", 0.1667, 0.6667, 0.2484], ["H", 0.3333, 0.0, 0.2484], ["H", 0.1667, 0.1667, 0.2484], ["H", 0.3333, 0.5, 0.2484], ["H", 0.5, 0.8333, 0.2484], ["H", 0.5, 0.3333, 0.2484], ["H", 0.6667, 0.6667, 0.2484], ["H", 0.8333, 0.0, 0.2484], ["H", 0.6667, 0.1667, 0.2484], ["H", 0.8333, 0.5, 0.2484], ["H", 0.0, 0.8333, 0.2484], ["H", 0.0, 0.3333, 0.2484], ["O", 0.2387, 0.7758, 0.8651], ["B", 0.5796, 0.4745, 0.7454], ["O", 0.3836, 0.3023, 0.805], ["B", 0.8848, 0.5791, 0.8099], ["N", 0.0261, 0.0278, 0.9653], ["N", 0.7186, 0.4943, 0.7387], ["B", 0.0107, 0.1956, 0.6736], ["B", 0.4923, 0.517, 0.9092], ["B", 0.1009, 0.3669, 0.6352], ["B", 0.9262, 0.9053, 0.7318], ["B", 0.6748, 0.838, 0.6477], ["O", 0.6391, 0.7054, 0.6611], ["N", 0.2021, 0.5341, 0.8744], ["N", 0.2091, 0.0943, 0.7781], ["N", 0.9337, 0.836, 0.9304], ["B", 0.1944, 0.5638, 0.7357], ["N", 0.1834, 0.2817, 0.8803], ["N", 0.861, 0.6233, 0.6124], ["N", 0.9468, 0.8909, 0.7013], ["B", 0.1768, 0.858, 0.6427], ["N", 0.0566, 0.339, 0.6643], ["N", 0.9154, 0.7507, 0.8805], ["O", 0.7015, 0.9538, 0.6635], ["N", 0.4428, 0.3964, 0.7288], ["B", 0.3995, 0.0458, 0.6752], ["N", 0.8737, 0.6466, 0.9674], ["B", 0.1562, 0.0113, 0.9631], ["N", 0.9518, 0.1213, 0.6992], ["B", 0.7821, 0.8958, 0.8626], ["B", 0.6767, 0.2174, 0.7195], ["N", 0.3558, 0.6789, 0.8335], ["N", 0.8255, 0.1795, 0.9637], ["B", 0.2452, 0.1867, 0.8034], ["N", 0.5496, 0.1921, 0.7361], ["N", 0.7225, 0.1067, 0.7142], ["O", 0.7898, 0.1559, 0.6125], ["B", 0.2685, 0.6665, 0.8582], ["N", 0.558, 0.4503, 0.8945], ["B", 0.3463, 0.4406, 0.9512], ["N", 0.5204, 0.0686, 0.6146], ["O", 0.5195, 0.4965, 0.6136], ["O", 0.318, 0.4412, 0.8435], ["B", 0.9769, 0.0111, 0.685], ["Si", 0.2206, 0.1672, 0.8603], ["N", 0.4897, 0.5352, 0.9642], ["B", 0.557, 0.8972, 0.95], ["O", 0.4786, 0.9837, 0.6842], ["B", 0.5568, 0.192, 0.7676], ["B", 0.4996, 0.9702, 0.9027], ["N", 0.3033, 0.6646, 0.9642], ["N", 0.1367, 0.8244, 0.6127], ["B", 0.3684, 0.6067, 0.7747], ["N", 0.1092, 0.5503, 0.9237], ["Si", 0.0309, 0.7159, 0.7623], ["B", 0.2771, 0.0018, 0.7792], ["O", 0.8863, 0.0453, 0.9255], ["N", 0.3107, 0.5399, 0.7475], ["B", 0.2081, 0.6094, 0.9435], ["N", 0.9205, 0.9507, 0.8511], ["N", 0.5644, 0.6712, 0.9188], ["B", 0.6971, 0.4662, 0.8993], ["B", 0.9405, 0.7588, 0.7115], ["B", 0.9897, 0.0393, 0.8244], ["O", 0.3339, 0.1442, 0.6122], ["O", 0.5029, 0.933, 0.8175], ["N", 0.3034, 0.133, 0.9649], ["N", 0.8686, 0.9946, 0.7438], ["O", 0.1375, 0.5041, 0.6252], ["O", 0.3472, 0.0132, 0.8319], ["B", 0.7892, 0.488, 0.7137], ["B", 0.852, 0.1456, 0.9352], ["O", 0.2203, 0.1642, 0.9199], ["N", 0.3445, 0.4276, 0.9211], ["B", 0.5958, 0.8009, 0.9031], ["N", 0.037, 0.7375, 0.6543], ["N", 0.8337, 0.4797, 0.6557], ["B", 0.3609, 0.5519, 0.8247], ["N", 0.3659, 0.7376, 0.7828], ["B", 0.4135, 0.7891, 0.8117], ["B", 0.7783, 0.2718, 0.949], ["B", 0.9984, 0.7223, 0.6248], ["N", 0.1503, 0.6552, 0.7508], ["N", 0.1568, 0.9846, 0.8703], ["B", 0.8907, 0.6538, 0.8598], ["B", 0.8858, 0.01, 0.7731], ["B", 0.7187, 0.4573, 0.7698], ["Si", 0.2989, 0.9488, 0.8641], ["N", 0.4388, 0.0753, 0.7841], ["N", 0.6646, 0.8421, 0.8766], ["B", 0.2826, 0.602, 0.628], ["N", 0.7126, 0.3424, 0.6123], ["O", 0.6781, 0.3088, 0.7791], ["B", 0.2156, 0.1577, 0.7518], ["B", 0.3171, 0.4061, 0.7403], ["B", 0.8446, 0.0846, 0.7202], ["B", 0.4404, 0.0166, 0.8116], ["B", 0.7979, 0.5232, 0.9487], ["B", 0.0978, 0.4333, 0.6869], ["O", 0.1985, 0.2783, 0.7492], ["B", 0.0858, 0.5006, 0.8962], ["O", 0.3706, 0.5738, 0.6443], ["O", 0.0062, 0.9994, 0.6114], ["N", 0.8958, 0.6208, 0.6995], ["O", 0.2577, 0.1104, 0.7285], ["N", 0.3069, 0.9835, 0.6507], ["N", 0.64, 0.8002, 0.6176], ["B", 0.818, 0.3241, 0.8965], ["N", 0.7374, 0.373, 0.9609], ["N", 0.9598, 0.7951, 0.7416], ["B", 0.2312, 0.4222, 0.8663], ["N", 0.7017, 0.2055, 0.6572], ["O", 0.2198, 0.3544, 0.966], ["N", 0.0327, 0.092, 0.6583], ["O", 0.4202, 0.1752, 0.6861], ["N", 0.1457, 0.1416, 0.8268], ["B", 0.3917, 0.0687, 0.6254], ["Si", 0.6541, 0.0596, 0.6789], ["N", 0.4077, 0.5383, 0.7969], ["O", 0.5152, 0.9817, 0.9647], ["N", 0.9088, 0.0161, 0.7996], ["B", 0.3361, 0.1767, 0.9363], ["N", 0.1328, 0.5022, 0.7096], ["B", 0.8783, 0.7187, 0.9104], ["B", 0.2522, 0.7541, 0.771], ["N", 0.8037, 0.2352, 0.9204], ["Si", 0.5376, 0.6279, 0.6333], ["Si", 0.5075, 0.2566, 0.8902], ["N", 0.1915, 0.8468, 0.7795], ["B", 0.0046, 0.9011, 0.8679], ["Si", 0.4248, 0.2254, 0.7189], ["N", 0.1272, 0.8627, 0.9647], ["B", 0.9419, 0.9698, 0.9395], ["B", 0.0558, 0.1161, 0.6287], ["N", 0.7526, 0.3488, 0.7018], ["B", 0.9812, 0.7791, 0.9541], ["N", 0.8051, 0.568, 0.9193], ["N", 0.5497, 0.8971, 0.9186], ["O", 0.3403, 0.7168, 0.6104], ["O", 0.9484, 0.414, 0.8845], ["B", 0.7974, 0.4779, 0.6263], ["B", 0.563, 0.6752, 0.9491], ["B", 0.7649, 0.343, 0.671], ["N", 0.8792, 0.5821, 0.8373], ["N", 0.6223, 0.8174, 0.9631], ["N", 0.4471, 0.0343, 0.8866], ["N", 0.1133, 0.2669, 0.6171], ["B", 0.463, 0.4377, 0.793], ["O", 0.4628, 0.2162, 0.924], ["N", 0.8857, 0.5777, 0.782], ["B", 0.6817, 0.1924, 0.625], ["B", 0.2418, 0.2917, 0.9079], ["B", 0.9284, 0.6165, 0.6702], ["N", 0.589, 0.4848, 0.7759], ["N", 0.6947, 0.3389, 0.8881], ["O", 0.3927, 0.2233, 0.8643]]}, "structure_after_r2scan": {"lattice_angstrom": [[9.228, 5.328, 0.0], [-9.228, 5.328, 0.0], [0.0, 0.0, 47.399]], "sites_fractional": [["Si", 0.998, 0.4973, 0.5717], ["Si", 0.1642, 0.8355, 0.5777], ["Si", 0.9982, 0.9956, 0.577], ["Si", 0.1572, 0.3185, 0.5808], ["Si", 0.3353, 0.6755, 0.5769], ["Si", 0.334, 0.1622, 0.5778], ["Si", 0.5025, 0.4959, 0.5788], ["Si", 0.6632, 0.8296, 0.5813], ["Si", 0.5042, 0.0118, 0.5795], ["Si", 0.6719, 0.3307, 0.5775], ["Si", 0.8365, 0.6583, 0.5778], ["Si", 0.8221, 0.1605, 0.5789], ["C", 0.1646, 0.6664, 0.5642], ["C", 0.3325, 0.997, 0.5644], ["C", 0.1671, 0.1635, 0.5648], ["C", 0.3301, 0.497, 0.5682], ["C", 0.5036, 0.8388, 0.5655], ["C", 0.5009, 0.3308, 0.5655], ["C", 0.6679, 0.6645, 0.5662], ["C", 0.8302, 0.9968, 0.5663], ["C", 0.6667, 0.1663, 0.5628], ["C", 0.8321, 0.4962, 0.5621], ["C", 0.9963, 0.8295, 0.5641], ["C", 0.9968, 0.3282, 0.5661], ["Si", 0.1663, 0.6672, 0.5242], ["Si", 0.3334, 0.9994, 0.5251], ["Si", 0.1673, 0.1665, 0.5252], ["Si", 0.3326, 0.4987, 0.5262], ["Si", 0.5019, 0.8356, 0.5257], ["Si", 0.5003, 0.3326, 0.5254], ["Si", 0.6674, 0.667, 0.5259], ["Si", 0.8312, 0.9985, 0.5259], ["Si", 0.6661, 0.166, 0.5245], ["Si", 0.8326, 0.4992, 0.5235], ["Si", 0.9989, 0.8327, 0.5249], ["Si", 0.999, 0.3318, 0.525], ["C", 0.1667, 0.5, 0.5119], ["C", 0.3333, 0.8333, 0.5119], ["C", 0.1667, 1.0, 0.5119], ["C", 0.3333, 0.3333, 0.5119], ["C", 0.5, 0.6667, 0.5119], ["C", 0.5, 0.1667, 0.5119], ["C", 0.6667, 0.5, 0.5119], ["C", 0.8333, 0.8333, 0.5119], ["C", 0.6667, 1.0, 0.5119], ["C", 0.8333, 0.3333, 0.5119], ["C", 0.0, 0.6667, 0.5119], ["C", 0.0, 0.1667, 0.5119], ["Si", 0.1667, 0.5, 0.4719], ["Si", 0.3333, 0.8333, 0.4719], ["Si", 0.1667, 1.0, 0.4719], ["Si", 0.3333, 0.3333, 0.4719], ["Si", 0.5, 0.6667, 0.4719], ["Si", 0.5, 0.1667, 0.4719], ["Si", 0.6667, 0.5, 0.4719], ["Si", 0.8333, 0.8333, 0.4719], ["Si", 0.6667, 1.0, 0.4719], ["Si", 0.8333, 0.3333, 0.4719], ["Si", 0.0, 0.6667, 0.4719], ["Si", 0.0, 0.1667, 0.4719], ["C", 0.1667, 0.6667, 0.4586], ["C", 0.3333, 0.0, 0.4586], ["C", 0.1667, 0.1667, 0.4586], ["C", 0.3333, 0.5, 0.4586], ["C", 0.5, 0.8333, 0.4586], ["C", 0.5, 0.3333, 0.4586], ["C", 0.6667, 0.6667, 0.4586], ["C", 0.8333, 0.0, 0.4586], ["C", 0.6667, 0.1667, 0.4586], ["C", 0.8333, 0.5, 0.4586], ["C", 0.0, 0.8333, 0.4586], ["C", 0.0, 0.3333, 0.4586], ["Si", 0.1667, 0.6667, 0.4188], ["Si", 0.3333, 0.0, 0.4188], ["Si", 0.1667, 0.1667, 0.4188], ["Si", 0.3333, 0.5, 0.4188], ["Si", 0.5, 0.8333, 0.4188], ["Si", 0.5, 0.3333, 0.4188], ["Si", 0.6667, 0.6667, 0.4188], ["Si", 0.8333, 0.0, 0.4188], ["Si", 0.6667, 0.1667, 0.4188], ["Si", 0.8333, 0.5, 0.4188], ["Si", 0.0, 0.8333, 0.4188], ["Si", 0.0, 0.3333, 0.4188], ["C", 1.0, 0.5, 0.4056], ["C", 0.1667, 0.8333, 0.4056], ["C", 0.0, 0.0, 0.4056], ["C", 0.1667, 0.3333, 0.4056], ["C", 0.3333, 0.6667, 0.4056], ["C", 0.3333, 0.1667, 0.4056], ["C", 0.5, 0.5, 0.4056], ["C", 0.6667, 0.8333, 0.4056], ["C", 0.5, 1.0, 0.4056], ["C", 0.6667, 0.3333, 0.4056], ["C", 0.8333, 0.6667, 0.4056], ["C", 0.8333, 0.1667, 0.4056], ["Si", 1.0, 0.5, 0.3657], ["Si", 0.1667, 0.8333, 0.3657], ["Si", 0.0, 0.0, 0.3657], ["Si", 0.1667, 0.3333, 0.3657], ["Si", 0.3333, 0.6667, 0.3657], ["Si", 0.3333, 0.1667, 0.3657], ["Si", 0.5, 0.5, 0.3657], ["Si", 0.6667, 0.8333, 0.3657], ["Si", 0.5, 1.0, 0.3657], ["Si", 0.6667, 0.3333, 0.3657], ["Si", 0.8333, 0.6667, 0.3657], ["Si", 0.8333, 0.1667, 0.3657], ["C", 0.1667, 0.6667, 0.3524], ["C", 0.3333, 0.0, 0.3524], ["C", 0.1667, 0.1667, 0.3524], ["C", 0.3333, 0.5, 0.3524], ["C", 0.5, 0.8333, 0.3524], ["C", 0.5, 0.3333, 0.3524], ["C", 0.6667, 0.6667, 0.3524], ["C", 0.8333, 0.0, 0.3524], ["C", 0.6667, 0.1667, 0.3524], ["C", 0.8333, 0.5, 0.3524], ["C", 0.0, 0.8333, 0.3524], ["C", 0.0, 0.3333, 0.3524], ["H", 0.1667, 0.6667, 0.3298], ["H", 0.3333, 0.0, 0.3298], ["H", 0.1667, 0.1667, 0.3298], ["H", 0.3333, 0.5, 0.3298], ["H", 0.5, 0.8333, 0.3298], ["H", 0.5, 0.3333, 0.3298], ["H", 0.6667, 0.6667, 0.3298], ["H", 0.8333, 0.0, 0.3298], ["H", 0.6667, 0.1667, 0.3298], ["H", 0.8333, 0.5, 0.3298], ["H", 0.0, 0.8333, 0.3298], ["H", 0.0, 0.3333, 0.3298], ["Si", 0.0003, 0.5014, 0.0063], ["Si", 0.1633, 0.8376, 0.9999], ["Si", 0.0002, 0.0067, 0.0007], ["Si", 0.1808, 0.3389, 0.9998], ["Si", 0.3289, 0.6673, 0.9988], ["Si", 0.338, 0.1673, 0.9997], ["Si", 0.5014, 0.5093, 0.9997], ["Si", 0.6597, 0.8309, 0.9992], ["Si", 0.5025, 0.9961, 0.9993], ["Si", 0.6794, 0.3396, 0.9975], ["Si", 0.8415, 0.6661, 0.002], ["Si", 0.8331, 0.1662, 0.999], ["C", 0.1645, 0.6704, 0.0132], ["C", 0.3365, 0.9993, 0.0127], ["C", 0.1713, 0.1696, 0.014], ["C", 0.3358, 0.5054, 0.0145], ["C", 0.497, 0.8312, 0.014], ["C", 0.5067, 0.3386, 0.0101], ["C", 0.6721, 0.6697, 0.0125], ["C", 0.8302, 1.0, 0.0123], ["C", 0.6677, 0.1689, 0.0121], ["C", 0.8331, 0.4978, 0.0157], ["C", 0.9998, 0.8376, 0.0148], ["C", 0.0054, 0.3342, 0.0116], ["Si", 0.1665, 0.6679, 0.0536], ["Si", 0.3337, 0.9994, 0.0527], ["Si", 0.168, 0.1673, 0.0532], ["Si", 0.3341, 0.5011, 0.0533], ["Si", 0.4992, 0.8325, 0.053], ["Si", 0.5011, 0.3338, 0.0519], ["Si", 0.6674, 0.6678, 0.0527], ["Si", 0.8321, 0.9993, 0.0526], ["Si", 0.666, 0.167, 0.0524], ["Si", 0.8325, 0.4991, 0.0546], ["Si", 0.9998, 0.8344, 0.0536], ["Si", 0.0012, 0.3332, 0.0532], ["C", 0.1667, 0.5, 0.0663], ["C", 0.3333, 0.8333, 0.0663], ["C", 0.1667, 1.0, 0.0663], ["C", 0.3333, 0.3333, 0.0663], ["C", 0.5, 0.6667, 0.0663], ["C", 0.5, 0.1667, 0.0663], ["C", 0.6667, 0.5, 0.0663], ["C", 0.8333, 0.8333, 0.0663], ["C", 0.6667, 1.0, 0.0663], ["C", 0.8333, 0.3333, 0.0663], ["C", 0.0, 0.6667, 0.0663], ["C", 0.0, 0.1667, 0.0663], ["Si", 0.1667, 0.5, 0.1062], ["Si", 0.3333, 0.8333, 0.1062], ["Si", 0.1667, 1.0, 0.1062], ["Si", 0.3333, 0.3333, 0.1062], ["Si", 0.5, 0.6667, 0.1062], ["Si", 0.5, 0.1667, 0.1062], ["Si", 0.6667, 0.5, 0.1062], ["Si", 0.8333, 0.8333, 0.1062], ["Si", 0.6667, 1.0, 0.1062], ["Si", 0.8333, 0.3333, 0.1062], ["Si", 0.0, 0.6667, 0.1062], ["Si", 0.0, 0.1667, 0.1062], ["C", 0.1667, 0.6667, 0.1195], ["C", 0.3333, 0.0, 0.1195], ["C", 0.1667, 0.1667, 0.1195], ["C", 0.3333, 0.5, 0.1195], ["C", 0.5, 0.8333, 0.1195], ["C", 0.5, 0.3333, 0.1195], ["C", 0.6667, 0.6667, 0.1195], ["C", 0.8333, 0.0, 0.1195], ["C", 0.6667, 0.1667, 0.1195], ["C", 0.8333, 0.5, 0.1195], ["C", 0.0, 0.8333, 0.1195], ["C", 0.0, 0.3333, 0.1195], ["Si", 0.1667, 0.6667, 0.1594], ["Si", 0.3333, 0.0, 0.1594], ["Si", 0.1667, 0.1667, 0.1594], ["Si", 0.3333, 0.5, 0.1594], ["Si", 0.5, 0.8333, 0.1594], ["Si", 0.5, 0.3333, 0.1594], ["Si", 0.6667, 0.6667, 0.1594], ["Si", 0.8333, 0.0, 0.1594], ["Si", 0.6667, 0.1667, 0.1594], ["Si", 0.8333, 0.5, 0.1594], ["Si", 0.0, 0.8333, 0.1594], ["Si", 0.0, 0.3333, 0.1594], ["C", 1.0, 0.5, 0.1725], ["C", 0.1667, 0.8333, 0.1725], ["C", 0.0, 0.0, 0.1725], ["C", 0.1667, 0.3333, 0.1725], ["C", 0.3333, 0.6667, 0.1725], ["C", 0.3333, 0.1667, 0.1725], ["C", 0.5, 0.5, 0.1725], ["C", 0.6667, 0.8333, 0.1725], ["C", 0.5, 1.0, 0.1725], ["C", 0.6667, 0.3333, 0.1725], ["C", 0.8333, 0.6667, 0.1725], ["C", 0.8333, 0.1667, 0.1725], ["Si", 1.0, 0.5, 0.2125], ["Si", 0.1667, 0.8333, 0.2125], ["Si", 0.0, 0.0, 0.2125], ["Si", 0.1667, 0.3333, 0.2125], ["Si", 0.3333, 0.6667, 0.2125], ["Si", 0.3333, 0.1667, 0.2125], ["Si", 0.5, 0.5, 0.2125], ["Si", 0.6667, 0.8333, 0.2125], ["Si", 0.5, 1.0, 0.2125], ["Si", 0.6667, 0.3333, 0.2125], ["Si", 0.8333, 0.6667, 0.2125], ["Si", 0.8333, 0.1667, 0.2125], ["C", 0.1667, 0.6667, 0.2258], ["C", 0.3333, 0.0, 0.2258], ["C", 0.1667, 0.1667, 0.2258], ["C", 0.3333, 0.5, 0.2258], ["C", 0.5, 0.8333, 0.2258], ["C", 0.5, 0.3333, 0.2258], ["C", 0.6667, 0.6667, 0.2258], ["C", 0.8333, 0.0, 0.2258], ["C", 0.6667, 0.1667, 0.2258], ["C", 0.8333, 0.5, 0.2258], ["C", 0.0, 0.8333, 0.2258], ["C", 0.0, 0.3333, 0.2258], ["H", 0.1667, 0.6667, 0.2484], ["H", 0.3333, 0.0, 0.2484], ["H", 0.1667, 0.1667, 0.2484], ["H", 0.3333, 0.5, 0.2484], ["H", 0.5, 0.8333, 0.2484], ["H", 0.5, 0.3333, 0.2484], ["H", 0.6667, 0.6667, 0.2484], ["H", 0.8333, 0.0, 0.2484], ["H", 0.6667, 0.1667, 0.2484], ["H", 0.8333, 0.5, 0.2484], ["H", 0.0, 0.8333, 0.2484], ["H", 0.0, 0.3333, 0.2484], ["O", 0.247, 0.7755, 0.8655], ["B", 0.5827, 0.4736, 0.7456], ["O", 0.3888, 0.3009, 0.8052], ["B", 0.8939, 0.5743, 0.8093], ["N", 0.0293, 0.0266, 0.9649], ["N", 0.7215, 0.4932, 0.7386], ["B", 0.0158, 0.194, 0.6736], ["B", 0.4953, 0.5159, 0.909], ["B", 0.1002, 0.3633, 0.635], ["B", 0.9294, 0.9041, 0.7317], ["B", 0.6742, 0.8364, 0.6478], ["O", 0.6372, 0.7024, 0.6612], ["N", 0.2064, 0.5325, 0.8742], ["N", 0.2156, 0.0944, 0.7779], ["N", 0.938, 0.8343, 0.93], ["B", 0.1976, 0.5621, 0.7355], ["N", 0.1854, 0.2793, 0.8803], ["N", 0.8657, 0.6232, 0.6125], ["N", 0.9457, 0.8864, 0.701], ["B", 0.1799, 0.8594, 0.643], ["N", 0.0585, 0.3363, 0.6639], ["N", 0.9205, 0.748, 0.8802], ["O", 0.7017, 0.9519, 0.6634], ["N", 0.4452, 0.3942, 0.7292], ["B", 0.4025, 0.046, 0.6755], ["N", 0.8779, 0.646, 0.9674], ["B", 0.1591, 0.01, 0.9624], ["N", 0.9534, 0.1181, 0.6987], ["B", 0.7861, 0.8951, 0.8622], ["B", 0.6782, 0.2164, 0.7196], ["N", 0.3573, 0.6741, 0.833], ["N", 0.8258, 0.1759, 0.9636], ["B", 0.2509, 0.1859, 0.8033], ["N", 0.5511, 0.1891, 0.7361], ["N", 0.7265, 0.1068, 0.714], ["O", 0.7872, 0.15, 0.6123], ["B", 0.2742, 0.6652, 0.8579], ["N", 0.563, 0.4511, 0.8945], ["B", 0.3473, 0.4386, 0.9509], ["N", 0.5193, 0.0717, 0.6141], ["O", 0.5186, 0.4961, 0.6136], ["O", 0.317, 0.4352, 0.843], ["B", 0.9787, 0.0081, 0.6849], ["Si", 0.2241, 0.1655, 0.8599], ["N", 0.4891, 0.5347, 0.9643], ["B", 0.558, 0.8958, 0.9499], ["O", 0.481, 0.9829, 0.6841], ["B", 0.5593, 0.1889, 0.7676], ["B", 0.5037, 0.9713, 0.9027], ["N", 0.3063, 0.6698, 0.9642], ["N", 0.1394, 0.8267, 0.6128], ["B", 0.3695, 0.6035, 0.7743], ["N", 0.1168, 0.5595, 0.9228], ["Si", 0.0356, 0.715, 0.762], ["B", 0.2819, 0.0013, 0.7791], ["O", 0.8883, 0.0435, 0.9253], ["N", 0.3127, 0.5375, 0.7472], ["B", 0.2128, 0.6164, 0.943], ["N", 0.9252, 0.9494, 0.8509], ["N", 0.5648, 0.6693, 0.9188], ["B", 0.7013, 0.4657, 0.899], ["B", 0.9412, 0.7561, 0.7115], ["B", 0.9942, 0.0383, 0.8242], ["O", 0.3315, 0.1438, 0.6123], ["O", 0.5046, 0.9286, 0.8178], ["N", 0.306, 0.1317, 0.9647], ["N", 0.8734, 0.9945, 0.7435], ["O", 0.1362, 0.4999, 0.6243], ["O", 0.3515, 0.0118, 0.8319], ["B", 0.7904, 0.4854, 0.7137], ["B", 0.8532, 0.1431, 0.935], ["O", 0.2237, 0.1614, 0.9197], ["N", 0.3475, 0.4242, 0.9211], ["B", 0.6003, 0.8007, 0.9031], ["N", 0.0422, 0.7352, 0.6545], ["N", 0.8409, 0.4782, 0.6557], ["B", 0.3601, 0.5461, 0.824], ["N", 0.3691, 0.7352, 0.7826], ["B", 0.4159, 0.7854, 0.8114], ["B", 0.7798, 0.269, 0.9487], ["B", 0.0025, 0.722, 0.6251], ["N", 0.1544, 0.6545, 0.7503], ["N", 0.1604, 0.9825, 0.87], ["B", 0.8987, 0.6511, 0.8593], ["B", 0.8877, 0.008, 0.773], ["B", 0.7195, 0.4547, 0.7695], ["Si", 0.3033, 0.9477, 0.8639], ["N", 0.4432, 0.0728, 0.7841], ["N", 0.6703, 0.8424, 0.877], ["B", 0.2805, 0.5986, 0.6279], ["N", 0.7171, 0.3422, 0.6124], ["O", 0.6806, 0.3073, 0.779], ["B", 0.218, 0.1558, 0.7517], ["B", 0.3187, 0.4034, 0.7401], ["B", 0.8482, 0.0834, 0.7201], ["B", 0.4444, 0.0139, 0.8115], ["B", 0.8027, 0.5224, 0.9484], ["B", 0.0967, 0.4311, 0.6866], ["O", 0.1999, 0.276, 0.749], ["B", 0.0916, 0.5021, 0.8955], ["O", 0.3682, 0.5712, 0.6443], ["O", 0.0038, 0.9957, 0.6113], ["N", 0.8992, 0.6183, 0.6996], ["O", 0.2599, 0.1085, 0.7283], ["N", 0.309, 0.9845, 0.6509], ["N", 0.6389, 0.7976, 0.6176], ["B", 0.8216, 0.3234, 0.8963], ["N", 0.7421, 0.3721, 0.9611], ["N", 0.9632, 0.7943, 0.7415], ["B", 0.2329, 0.4188, 0.866], ["N", 0.7025, 0.2036, 0.6571], ["O", 0.2197, 0.3545, 0.966], ["N", 0.0384, 0.0904, 0.6581], ["O", 0.4244, 0.1759, 0.6861], ["N", 0.1498, 0.14, 0.8265], ["B", 0.3906, 0.0689, 0.6255], ["Si", 0.6564, 0.0588, 0.6792], ["N", 0.4067, 0.533, 0.7964], ["O", 0.5175, 0.9818, 0.9648], ["N", 0.9109, 0.015, 0.7997], ["B", 0.3405, 0.1778, 0.936], ["N", 0.1329, 0.4979, 0.7095], ["B", 0.8835, 0.7174, 0.9098], ["B", 0.2567, 0.7535, 0.7707], ["N", 0.8056, 0.2331, 0.9203], ["Si", 0.5353, 0.6263, 0.6336], ["Si", 0.5123, 0.2564, 0.8899], ["N", 0.1966, 0.8466, 0.7791], ["B", 0.0085, 0.8987, 0.8676], ["Si", 0.4274, 0.2242, 0.7192], ["N", 0.1306, 0.862, 0.9643], ["B", 0.9456, 0.9681, 0.9389], ["B", 0.0568, 0.1132, 0.6287], ["N", 0.7521, 0.3464, 0.7015], ["B", 0.9838, 0.7784, 0.9539], ["N", 0.8094, 0.5662, 0.9192], ["N", 0.5515, 0.8956, 0.9186], ["O", 0.3405, 0.7143, 0.6105], ["O", 0.9533, 0.4121, 0.8849], ["B", 0.8031, 0.4775, 0.6266], ["B", 0.5635, 0.6739, 0.9489], ["B", 0.7678, 0.3412, 0.6711], ["N", 0.8927, 0.5801, 0.837], ["N", 0.6229, 0.8159, 0.9631], ["N", 0.4526, 0.0366, 0.8865], ["N", 0.1125, 0.2636, 0.6167], ["B", 0.4655, 0.4352, 0.7928], ["O", 0.4673, 0.2165, 0.9239], ["N", 0.8917, 0.5746, 0.7815], ["B", 0.6836, 0.1915, 0.6252], ["B", 0.2434, 0.2886, 0.9077], ["B", 0.9332, 0.6143, 0.6706], ["N", 0.5933, 0.4858, 0.7761], ["N", 0.6996, 0.3392, 0.8877], ["O", 0.3964, 0.2232, 0.8644]]}, "definitions": "The barrier for holes is the channel's valence edge less the insulator's, and that for electrons is the insulator's conduction edge less the channel's. By our own rule, the glass's valence edge passes over one filled level for every 20 anions, which in oxides usually puts it 0.2 to 0.7 eV under the highest, and with nitrogen can put it further. Its conduction edge passes over up to as many empty levels that are spread over fewer than ten atoms.", "notes_on_the_results": {"why_null": "Most of this design's stacks have no gap, so charge can cross their interfaces and pin the line-up. The mean barriers are left null, as are those of each stack with no gap."}, "run_times": ["r²SCAN and HSE06 on the channel's crystal (8 atoms): 8 s on 16 vCPUs (Intel Xeon).", "melt, quench and vibrations of the glass with PET-MAD, 6 runs (146 atoms): 2,178 to 2,902 s each on 4 vCPUs (AMD EPYC).", "r²SCAN relaxation of the glass in the DFT code, 5 runs (146 atoms): 243 to 672 s each on 16 vCPUs (Intel Xeon).", "levels of the glass in the DFT code, once with HSE06 and twice with dielectric-dependent PBE0, 5 runs (146 atoms): 299 to 509 s each on 16 vCPUs (Intel Xeon).", "r²SCAN relaxation of the glass in the DFT code, with no result: 959 s on 16 vCPUs (Intel Xeon).", "melt and quench of the insulator on the channel with PET-MAD, 10 runs (323 atoms): 762 to 2,171 s each on 16 vCPUs (AMD EPYC, Intel Xeon).", "r²SCAN relaxation of the stack in the DFT code, 10 runs (419 atoms): 166 to 948 s each on 16 vCPUs (Intel Xeon)."]}